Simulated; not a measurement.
{"formula": "K2BaNpF8", "space_group": "I-4m2", "property": "effective masses", "method": {"name": "r²SCAN without spin–orbit coupling or phonons, as the bare bands' conductivity masses, averaged over each edge's carriers at 300 K", "program": "The DFT code and BoltzTraP2 26.3.1"}, "notes": ["A carrier's mass is the harmonic mean over directions.", "The distance to the next band is the least at one k-point, among the states within 0.1 eV of the edge.", "A density-of-states mass is that of one band with both spins which would hold as many carriers.", "The moments are held in their order, which a real crystal may have lost at 300 K. Another order, even of nearly the same energy, can halve or double a heavy mass.", "Values are capped at 50 mₑ. A heavier mass is only rough, and the interpolation's noise can make it far too light.", "In reality an actinide's 5f bands are much changed by spin–orbit coupling and by correlation, which are left out, so the figures for any edge that is made of them are only a rough guide.", "Coordinates of k are in the reciprocal axes of the conventional cell.", "The remaining notes are on the crystal's structure and ground state.", "A partly filled 5f shell has several states in r²SCAN, and a calculation can end in one that is up to 0.1 eV per atom above the lowest, with another gap and another ranking of the magnetic orders.", "The ground state's moments on neptunium are the spins alone, without the orbital moments that spin–orbit coupling brings. The real moments on neptunium, and their order, may be quite different, or they may vanish.", "r²SCAN puts the filled 5f levels of neptunium too high and the empty ones too low, so the real gap may be much wider than r²SCAN's, as it was by 1.5 to 2 eV in our tests of three dioxides.", "With spin–orbit coupling a gap in r²SCAN is usually too narrow, so it needn't be nearer the real one than the gap without.", "r²SCAN can choose the wrong magnetic order, or give one to a crystal that really has none."], "caution": "Some of these results are doubtful; see the notes after them.", "values": {"electron_mass_mₑ": "over 50", "electron_masses_by_direction_mₑ": {"in the ab plane": "over 50", "along c": "over 50"}, "electron_density_of_states_mass_mₑ": 37, "effective_density_of_conduction_states_at_300_K_per_cm3": 5.6e+21, "conduction_bottom_at": "zone-boundary point k = (0, 0, 1)", "distance_to_the_next_conduction_band_of_its_spin_eV": 0.0, "distance_to_the_conduction_bottom_of_the_other_spin_eV": 0.99, "hole_mass_mₑ": "over 50", "hole_masses_by_direction_mₑ": {"in the ab plane": "over 50", "along c": "over 50"}, "hole_density_of_states_mass_mₑ": 42, "effective_density_of_valence_states_at_300_K_per_cm3": 6.7e+21, "valence_top_at": "zone-boundary point k = (0.5, 0.5, 0)", "distance_to_the_next_valence_band_of_its_spin_eV": 0.0, "distance_to_the_valence_top_of_the_other_spin_eV": 2.65}, "structure": {"cell": {"a": 5.99, "c": 11.73}, "sites": [["K", "2a", 0, 0, 0], ["K", "2c", 0, 0.5, 0.25], ["Ba", "2b", 0, 0, 0.5], ["Np", "2d", 0, 0.5, 0.75], ["F", "16j", 0.2178, 0.2778, 0.6369]], "relaxed_in": "r²SCAN", "starting_structure": "a calculated one from the Alexandria database"}, "ground_state": {"method": "r²SCAN", "program": "dft", "energy_above_hull_meV_per_atom": 4, "magnetic_order": "ferromagnetic", "kind_of_order_is_decided_in_this_method": false}, "notes_on_the_results": {"notes": ["Electrons, whose edge lies at the zone-boundary point k = (0, 0, 1): 170 mₑ in the ab plane and 1100 along c, with a harmonic mean of 230. Their density-of-states mass, that of one band with both spins which would hold as many carriers as all their valleys do, is 36.9 mₑ. At the edge's own wavevector, the next band of its spin lies 0.05 eV higher. Among the states within 0.1 eV of the edge, that vertical distance falls to zero. The other spin's edge lies about 0.99 eV higher.", "The valence band comes within 0.02 eV of its top at the zone-boundary point k = (0, 0, 1) too.", "Holes, whose edge lies at the zone-boundary point k = (0.5, 0.5, 0): 410 mₑ in the ab plane and 360 along c, with a harmonic mean of 400. Their band comes within 0.02 eV of that edge at the zone-boundary point k = (0, 0, 1), where the gap counts as direct. Their density-of-states mass, that of one band with both spins which would hold as many carriers as all their valleys do, is 41.6 mₑ. At the edge's own wavevector, the next band of its spin lies 0.01 eV lower. Among the states within 0.1 eV of the edge, that vertical distance falls to zero. The other spin's edge lies about 2.65 eV lower.", "The gap of these bands, 1.79 eV, is well under HSE06's, 4.15, so their edges may be other states than the real ones, or have other shapes.", "A check of the slopes at some points suggests that the interpolation makes the electrons about 13% too heavy.", "A check of the slopes at some points suggests that the interpolation makes the holes about 10% too heavy.", "The remaining notes are on the crystal's structure and ground state.", "The magnetic order is undecided, since the lowest states are too close to rank with confidence."], "on_the_method": {"known_error": "We have no test on magnets or on bands as narrow as its electrons' and holes', whose masses depend strongly on the functional, and whose real carriers often hop as small polarons."}}, "run_times": {"this_property": ["r²SCAN single point with band energies, 4 runs (12 atoms, 200 k-points, spin-polarised): from 13 s (bands at 30 k-points) to 50 s (bands at 320 k-points) on 16 vCPUs (AMD EPYC), summing to 2.0 min.", "BoltzTraP2, band interpolation and Boltzmann transport (12 atoms, 6 bands, 30 irreducible k-points): 4 s on 4 vCPUs (AMD EPYC).", "Together these used 32 vCPU-minutes."]}}